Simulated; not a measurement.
{"formula": "Rb2MoO4", "space_group": "C2/m", "property": "dielectric response", "method": {"name": "r²SCAN perturbation theory, at 0 K", "program": "dft", "known_error": "In our tests against measurements, in r²SCAN, electronic permittivities under 5, in transition metals' compounds, were typically 10% off (4 crystals), and static ones under 20 were 4% off (85, mostly measured at room temperature)."}, "notes": ["The indices and the reflectance, at normal incidence, hold well below the gap and above the vibrations, and the polarisability is by Clausius and Mossotti's relation. A single permittivity is a mean over directions, and the single index and the reflectance follow from the mean electronic permittivity. The principal indices are listed lowest first, and the birefringence is their spread.", "Tensors have x along a and y in the plane of a and b, and a Born tensor is that of the atom at its site's listed position, with a row for each direction of the field. An element's sites are numbered in the structure's order.", "The listed frequencies are harmonic, at Γ and transverse, with each degenerate set given once. Stability away from Γ wasn't calculated.", "The remaining notes are on the crystal's structure and ground state.", "In a wide-gap oxide of Ti, V, Nb, Ta, Mo or W, the gap in r²SCAN is typically 0 to 15% below the measured edge of absorption, by our tests."], "structure": {"cell": {"a": 12.849, "b": 6.233, "c": 7.853, "beta": 115.66}, "sites": [["Rb", "4i", 0.012, 0, 0.2381], ["Rb", "4i", 0.3441, 0, 0.2547], ["Mo", "4i", 0.3258, 0, 0.7783], ["O", "4i", 0.1754, 0, 0.6282], ["O", "4i", 0.4093, 0, 0.6483], ["O", "8j", 0.1421, 0.2682, 0.078]], "relaxed_in": "r²SCAN", "starting_structure": "a measured one from the Crystallography Open Database"}, "values": {"static_permittivity": 6.37, "electronic_permittivity": 2.6, "ionic_permittivity": 3.76, "refractive_index": 1.61, "principal_refractive_indices": [1.605, 1.614, 1.621], "birefringence": 0.015, "reflectance_below_the_gap": 0.055, "electronic_polarisability_Å3_per_formula_unit": 11.8, "static_permittivity_tensor": [[5.73, 0, -0.11], [0, 8.18, 0], [-0.11, 0, 5.19]], "electronic_permittivity_tensor": [[2.6, 0, 0], [0, 2.63, 0], [0, 0, 2.58]], "born_charges_e": [{"site": "Rb1", "mean": 1.32, "tensor": [[1.28, 0, 0.12], [0, 1.38, 0], [0.19, 0, 1.31]]}, {"site": "Rb2", "mean": 1.26, "tensor": [[1.33, 0, -0.12], [0, 1.17, 0], [-0.18, 0, 1.28]]}, {"site": "Mo", "mean": 3.27, "tensor": [[3.27, 0, 0.06], [0, 3.31, 0], [0.03, 0, 3.21]]}, {"site": "O1", "mean": -1.46, "tensor": [[-2.03, 0, -0.88], [0, -0.8, 0], [-0.94, 0, -1.57]]}, {"site": "O2", "mean": -1.47, "tensor": [[-2.22, 0, 0.81], [0, -0.76, 0], [0.84, 0, -1.42]]}, {"site": "O3", "mean": -1.46, "tensor": [[-0.82, 0.05, 0.01], [0.11, -2.15, -0.87], [0.03, -0.83, -1.41]]}], "infrared_active_frequencies_cm-1": [62, 72, 75, 92, 109, 116, 116, 142, 146, 310, 320, 327, 333, 343, 827, 832, 839, 905], "permittivity_that_each_adds": [1.11, 0.06, 0.2, 0.14, 0.69, 0.35, 0.63, 0.03, 0.03, 0.02, 0.07, 0.02, 0.05, 0.0, 0.12, 0.13, 0.12, 0.0], "other_optical_frequencies_cm-1": [43, 45, 59, 67, 74, 79, 97, 104, 110, 119, 120, 150, 311, 316, 333, 340, 364, 826, 832, 851, 906], "highest_polar_longitudinal_frequency_cm-1": 907}, "ground_state": {"method": "r²SCAN", "program": "dft", "energy_above_hull_meV_per_atom": 0, "magnetic_order": "none"}, "notes_on_the_results": {"notes": ["Of the 3.76 that the ions add to the mean permittivity, 1.11 comes from the vibration at 62 cm⁻¹ (kinetic energy 51% O, 37% Rb and 12% Mo), 0.69 from that at 109 cm⁻¹ (52% Rb, 27% Mo and 20% O) and 0.63 from that at 116 cm⁻¹ (51% Rb, 30% Mo and 19% O). The polar vibrations' mean frequency, weighted by what each adds and taken over inverse squares, is 88 cm⁻¹.", "The lowest optical vibration's kinetic energy is 71% Rb, 15% O and 14% Mo, and the highest one's 100% O.", "The structure's symmetry forbids piezoelectricity."]}, "run_times": {"this_property": ["r²SCAN DFPT Γ-point phonons, permittivity and Born charges with their ground state (14 atoms, 36 k-points, further k-points of its own for the field's response): 25 s on 16 vCPUs (AMD EPYC)."]}}